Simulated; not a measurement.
{"formula": "AgPuI4", "space_group": "P2/m", "property": "one free layer's structure and bands, and the energy to peel it off the crystal", "method": {"name": "r²SCAN+rVV10, with HSE06 for the gap that is marked so", "program": "dft", "known_error": "Layers with moments or a Hubbard U are all but untested against measurement, and in our tests of r²SCAN+rVV10 on others its exfoliation energies lay within the wide scatter of measurements for three crystals and 35% under the one measurement for a fourth, the gaps of 11 monolayers were on average a fifth narrower than tunnelling spectra give on a substrate (which itself narrows them), and the ionisation energies of three dichalcogenides were within 0.15 eV of the usual values on a substrate, so that with the narrow gaps their affinities came out 0.4 to 0.6 eV too large, while wide-gap BN's ionisation energy was 1.5 eV too small. Those tests were all without HSE06."}, "notes": ["The gap is called direct or indirect in the zone of the layer's magnetic cell.", "X lies along the layer's a, and Y along its b.", "The f electrons may fill other orbitals in each run in HSE06, which isn't checked, so those gaps are less sure.", "The layer's values leave out spin–orbit coupling, which can narrow a gap by up to about 1 eV, and move its edges, where they have Pu or I states.", "The free layer keeps the order of spins that it has within the crystal, and no other was tried.", "The shortest contact between the crystal's layers is I–I.", "The layer was relaxed with about 14 Å of vacuum between its images, keeping its symmetry, and wasn't tested for distortions or unstable vibrations. Its cell is converged to about 0.3% by its stress, with any steps made between relaxations in fixed cells.", "The space group and the ground state are the bulk crystal's, as are the sizes of the errors in the later notes, though their warnings about the method hold for the layer too.", "The remaining notes are on the crystal's structure and ground state.", "A partly filled 5f shell has several states in r²SCAN, and a calculation can end in one that is up to 0.1 eV per atom above the lowest, with another gap and another ranking of the magnetic orders.", "r²SCAN puts the filled 5f levels of plutonium too high and the empty ones too low, so the real gap may be much wider than r²SCAN's, as it was by 1.5 to 2 eV in our tests of three dioxides.", "r²SCAN+rVV10 can choose the wrong magnetic order, or give one to a crystal that really has none."], "caution": "Some of these results are doubtful; see the notes after them.", "values": {"exfoliation_energy_meV_per_Å2": 12.6, "exfoliation_energy_meV_per_atom": 69, "layer_band_gap_eV": 0.93, "layer_gap_is_direct": null, "layer_least_direct_gap_eV": 1.0, "layer_least_direct_gap_at": "X", "layer_band_gap_hse06_eV": 2.23, "layer_ionisation_energy_eV": 5.97, "layer_electron_affinity_eV": 5.04, "layer_magnetic_order": "antiferromagnetic", "layer_thickness_between_outermost_nuclei_Å": 3.8, "layer_strain_when_freed_percent": {"least": -0.5, "greatest": 0.4}, "layer_spacing_in_the_crystal_Å": 6.98, "shortest_contact_between_layers_Å": 4.16}, "structure": {"free_layer": {"layer_group_in_its_standard_setting": "p2/m11", "cell": {"a": 7.377, "b": 8.855, "gamma": 90.0}, "columns": ["element", "x", "y", "height_Å", "moment_within_its_sphere_μB"], "atoms": [["Ag", 0.5, 0.25, 0.0, 0.0], ["Ag", 0.5, 0.75, 0.0, 0.0], ["Pu", 0.0, 0.0, 0.0, -4.91], ["Pu", 0.0, 0.5, 0.0, 4.91], ["I", 0.8487, 0.25, -1.899, 0.0], ["I", 0.8487, 0.75, -1.899, 0.0], ["I", 0.3456, 0.0, -1.719, 0.03], ["I", 0.3456, 0.5, -1.719, -0.03], ["I", 0.6544, 0.0, 1.719, 0.03], ["I", 0.6544, 0.5, 1.719, -0.03], ["I", 0.1513, 0.25, 1.899, 0.0], ["I", 0.1513, 0.75, 1.899, 0.0]], "relaxed_in": "r²SCAN+rVV10"}, "bulk_crystal": {"cell": {"a": 6.986, "b": 4.451, "c": 7.347, "beta": 92.67}, "sites": [["Ag", "1a", 0, 0, 0], ["Pu", "1f", 0, 0.5, 0.5], ["I", "2m", 0.2673, 0, 0.6663], ["I", "2n", 0.246, 0.5, 0.1654]], "relaxed_in": "r²SCAN+rVV10", "starting_structure": "a calculated one from the Alexandria database"}}, "ground_state": {"method": "r²SCAN+rVV10", "program": "dft", "energy_above_hull_meV_per_atom": 26, "magnetic_order": "antiferromagnetic"}, "notes_on_the_results": {"notes": ["The layer's gap comes out indirect, with its valence top at X and its conduction bottom at Y, but by under 0.1 eV, too little for the method to settle.", "In HSE06, by the DFT code, at the same positions and without spin–orbit coupling, the layer's gap is 2.23 eV. That is from a start with the d or f orbitals filled another way, which ends 1 meV per atom below the usual start, with no atom moved. The crystal's gap in HSE06 is 2.16 eV.", "In the DFT code's r²SCAN+rVV10, the layer's gap is 0.78 eV with spin–orbit coupling and 0.72 eV without. These runs didn't find the layer's own gap again, even without the coupling. The run with the coupling was started with the spins along the layer's normal.", "A gap from a run that may have left the layer's own state isn't given as a value.", "The cell given is the layer's magnetic one, with 2 times the area of its chemical cell.", "The layer keeps about the crystal's gap, which suggests that its f electrons fill the same orbitals. If they don't, the exfoliation energy may be far off.", "The remaining notes are on the crystal's structure and ground state.", "The ground state's moments on plutonium are the spins alone, without the orbital moments that spin–orbit coupling brings. The real moments on plutonium, and their order, may be quite different, or they may vanish."]}, "run_times": {"this_property": ["r²SCAN+rVV10 single point, 7 runs (12 atoms, spin-polarised): from 73 s to 12 min (both of those: 120 k-points) on 16 vCPUs (Intel Xeon), summing to 39 min.", "r²SCAN+rVV10 single point, 2 runs (12 atoms, 120 k-points, spin-polarised): 7.8 to 7.9 min each on 32 vCPUs (Intel Xeon).", "r²SCAN+rVV10 relaxation in a fixed cell, 5 runs (12 atoms, 20 k-points, spin-polarised, cell with vacuum): from 2.3 min (2 steps) to 15 min (5 steps) on 16 vCPUs (Intel Xeon), summing to 45 min.", "r²SCAN+rVV10 relaxation in a fixed cell, with its SCF unconverged (12 atoms, 20 k-points, spin-polarised, cell with vacuum): 7.1 min on 16 vCPUs (Intel Xeon).", "r²SCAN+rVV10 single point with band energies, 5 runs (12 atoms, spin-polarised, cell with vacuum): from 4.2 min (12 k-points, bands at 11 k-points) to 15 min (20 k-points, bands at 56 k-points) on 16 vCPUs (Intel Xeon), summing to 50 min.", "HSE06 single point with band energies, 2 runs (12 atoms, 4 k-points, bands at 4 k-points, spin-polarised, cell with vacuum): 9.8 to 14 min each on 32 vCPUs (Intel Xeon).", "HSE06 single point with band energies, 2 runs (12 atoms, 18 k-points, bands at 2 k-points, spin-polarised): 13 to 21 min each on 16 vCPUs (Intel Xeon).", "PBEsol+U single point, 4 runs (12 atoms, spin-polarised): from 19 s (4 k-points, cell with vacuum) to 4.6 min (9 k-points) on 4 vCPUs (Intel Xeon), summing to 6.2 min.", "PBEsol+U search for the lowest filling of the orbitals, 2 runs (12 atoms, spin-polarised, light settings): 2.6 min (4 k-points, cell with vacuum) and 6.2 min (9 k-points) on 4 vCPUs (Intel Xeon).", "r²SCAN+rVV10+SOC single point with band energies, 2 runs (12 atoms, 12 k-points, cell with vacuum): 6.1 min (bands at 11 k-points) and 14 min (with a search for the band edges over many further k-points) on 16 vCPUs (Intel Xeon).", "Together these used 74 vCPU-hours."]}}